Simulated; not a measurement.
{"formula": "Sc5Zr5Sb6", "space_group": "Amm2", "property": "electric field gradients and quadrupole couplings", "method": {"name": "r²SCAN", "program": "dft", "known_error": "In our tests on 74 crystals, 83 quadrupole couplings of various elements lay typically 10% from the measured ones, and within 25% four times in five, though small ones can be far off."}, "notes": ["The gradients are for atoms at rest. Vzz is the tensor's principal value of largest size. A coupling is the size of eQVzz/h, for the isotope's tabulated quadrupole moment Q (Stone, IAEA, INDC(NDS)-0833, 2021). A site's number counts its element's sites in the structure's order.", "Spin–orbit coupling is left out, which can move the gradients at and beside Sb. In our tests it moved some heavy elements' by next to nothing, and Bi's in Bi₂Se₃ by over half."], "values": {"sites": {"Sc1": {"Vzz_1e21_V_per_m2": -2.35, "asymmetry": 0.16, "isotope": "45Sc", "quadrupole_coupling_size_MHz": 12.5, "highest_NQR_line_MHz": 2.67}, "Sc2": {"Vzz_1e21_V_per_m2": -2.11, "asymmetry": 0.0, "isotope": "45Sc", "quadrupole_coupling_size_MHz": 11.2, "highest_NQR_line_MHz": 2.41}, "Sc3": {"Vzz_1e21_V_per_m2": -2.3, "asymmetry": 0.28, "isotope": "45Sc", "quadrupole_coupling_size_MHz": 12.2, "highest_NQR_line_MHz": 2.6}, "Zr1": {"Vzz_1e21_V_per_m2": -5.44, "asymmetry": 0.07, "isotope": "91Zr", "quadrupole_coupling_size_MHz": 23.2, "highest_NQR_line_MHz": 6.94}, "Zr2": {"Vzz_1e21_V_per_m2": 0.9, "asymmetry": 0.38, "isotope": "91Zr", "quadrupole_coupling_size_MHz": 3.83, "highest_NQR_line_MHz": 1.12}, "Sb1": {"Vzz_1e21_V_per_m2": 6.55, "asymmetry": 0.56, "Vzz_axis": "along a", "isotope": "121Sb", "quadrupole_coupling_size_MHz": 86.0, "highest_NQR_line_MHz": 24.5}, "Sb2": {"Vzz_1e21_V_per_m2": 5.21, "asymmetry": 0.71, "Vzz_axis": "along a", "isotope": "121Sb", "quadrupole_coupling_size_MHz": 68.4, "highest_NQR_line_MHz": 19.0}, "Sb3": {"Vzz_1e21_V_per_m2": 6.45, "asymmetry": 0.71, "Vzz_axis": "along a", "isotope": "121Sb", "quadrupole_coupling_size_MHz": 84.7, "highest_NQR_line_MHz": 23.5}, "Sb4": {"Vzz_1e21_V_per_m2": 7.13, "asymmetry": 0.79, "Vzz_axis": "along a", "isotope": "121Sb", "quadrupole_coupling_size_MHz": 93.7, "highest_NQR_line_MHz": 25.6}}}, "structure": {"cell": {"a": 5.824, "b": 14.729, "c": 8.512}, "sites": [["Sc", "2a", 0, 0, 0], ["Sc", "4d", 0, 0.128, 0.3868], ["Sc", "4e", 0.5, 0.129, 0.1311], ["Zr", "2b", 0.5, 0, 0.5207], ["Zr", "8f", 0.2504, 0.1662, 0.7576], ["Sb", "2a", 0, 0, 0.641], ["Sb", "2b", 0.5, 0, 0.8797], ["Sb", "4d", 0, 0.1907, 0.0678], ["Sb", "4e", 0.5, 0.1919, 0.449]], "relaxed_in": "r²SCAN", "starting_structure": "a calculated one from the Alexandria database"}, "ground_state": {"method": "r²SCAN", "program": "dft", "energy_above_hull_meV_per_atom": 0, "magnetic_order": "none"}, "notes_on_the_results": {"notes": ["By Löwdin's projections, Sb1's p orbital along the axis of Vzz holds 1.24 electrons, and the two across it 1.29 each on average; Sb3's p orbital along the axis of Vzz holds 1.27 electrons, and the two across it 1.31 each on average; Sb4's p orbital along the axis of Vzz holds 1.26 electrons, and the two across it 1.29 each on average. These counts move charge from anions to cations, so they compare only between sites with like neighbours, and to about 0.03 electron. In our tests an imbalance of under 0.2 electron followed the gradient poorly.", "At Sc1, Sc2, Sc3, Zr1 and Zr2, a coarser mesh of k-points may change the gradient by up to a quarter, or by 0.04 × 10²¹ V/m² where it is small."]}, "run_times": {"this_property": ["r²SCAN single point with electric field gradients, 2 runs (16 atoms): 25 s (252 k-points) and 41 s (576 k-points) on 16 vCPUs (AMD EPYC).", "r²SCAN single point (16 atoms, 252 k-points): 32 s on 16 vCPUs (AMD EPYC).", "Together these used 26 vCPU-minutes."]}}